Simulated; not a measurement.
{"formula": "NiPdTe6", "space_group": "R-3", "property": "band gap", "method": {"name": "HSE06, without phonons or spin–orbit coupling, but for the values that name the coupling", "program": "dft", "known_error": "In our tests HSE06 closed several narrow gaps, of up to 0.3 eV, and an optical one of 0.75 eV. A zero can also be false where the real crystal has a lower symmetry."}, "notes": ["The calculation keeps the crystal's symmetry, so it could miss a gap that needs orbitals or charges to order, or atoms to pair."], "structure": {"cell": {"a": 6.584, "c": 15.762}, "sites": [["Ni", "3a", 0, 0, 0], ["Pd", "3b", 0, 0, 0.5], ["Te", "18f", 0.0143, 0.3118, 0.7493]], "relaxed_in": "r²SCAN+rVV10", "starting_structure": "a calculated one from the Alexandria database"}, "values": {"band_gap_eV": 0.0, "band_gap_with_spin_orbit_eV": 0.0}, "ground_state": {"method": "r²SCAN+rVV10", "program": "dft", "energy_above_hull_meV_per_atom": 98, "band_gap_eV": 0.0, "band_gap_with_spin_orbit_eV": 0.0, "magnetic_order": "none"}, "notes_on_the_results": {"notes": ["When HSE06 is made self-consistent with spin–orbit coupling, there is still no gap."]}, "run_times": {"this_property": ["HSE06 single point with band energies (8 atoms, 80 k-points, bands at 5 k-points): 20 s on 16 vCPUs (AMD EPYC).", "HSE06 single point (8 atoms, 80 k-points): 28 s on 16 vCPUs (Intel Xeon).", "r²SCAN+SOC single point with band energies (8 atoms, 5×5×5 k-mesh, with a search for the band edges over many further k-points): 11 s on 16 vCPUs (Intel Xeon).", "HSE06+SOC single point with band energies (8 atoms, 80 k-points, bands at 1 k-point): 2.8 min on 32 vCPUs (Intel Xeon).", "r²SCAN single point, 2 runs (8 atoms): 15 s (4×4×4 k-mesh) and 28 s (8×8×8 k-mesh) on 4 vCPUs (Intel Xeon).", "r²SCAN single point with band energies (8 atoms, 6×6×6 k-mesh, bands at 172 k-points): 22 s on 16 vCPUs (Intel Xeon).", "Together these used 1.9 vCPU-hours."]}}